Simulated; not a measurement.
{"formula": "CaMgGe2O6", "space_group": "C2/c", "property": "infrared spectrum", "method": {"name": "r²SCAN, from the harmonic vibrations at Γ and the Born charges", "program": "dft", "known_error": "In our tests of r²SCAN on 200 measured infrared and Raman lines of 41 crystals, half of the frequencies were within 1.6% and nine in ten within 7%, soft ones worst, but no intensity was compared with a measurement."}, "notes": ["By symmetry, the optical modes are 14Ag + 16Bg, seen in Raman spectra alone; and 13Au + 14Bu, seen in infrared spectra alone.", "Only a few kinds of bond are examined in naming a mode's motion, so it may also stretch others.", "The lines are at their harmonic, transverse frequencies. Stability away from Γ wasn't calculated. Intensities are areas, averaged over directions and for a mole of the formula as it's written. A relative one has the largest as 100, and is null where symmetry forbids the line. Brackets give the direction of the field that is absorbed. Only the main shares of the kinetic energy are given.", "The remaining notes are on the crystal's structure and ground state.", "A crystal with this formula and space group has been made, but this one began from another, predicted structure, and needn't have the same arrangement of atoms.", "The gap in r²SCAN is typically 20 to 30% too narrow, by our tests."], "values": {"infrared_active_lines": 27, "strongest_line_cm-1": 755, "its_intensity_km_per_mol": 981, "total_intensity_km_per_mol": 5968, "highest_polar_longitudinal_frequency_cm-1": 912, "lines": [{"frequency_cm-1": 60, "symmetry": "Bg", "relative_intensity": null, "raman_active": true, "kinetic_energy": "Ge 40%, Ca 36%, O 23%"}, {"frequency_cm-1": 114, "symmetry": "Ag", "relative_intensity": null, "raman_active": true, "kinetic_energy": "Ge 75%, O 23%"}, {"frequency_cm-1": 138, "symmetry": "Bg", "relative_intensity": null, "raman_active": true, "kinetic_energy": "Ge 47%, O 27%, Mg 15%"}, {"frequency_cm-1": 139, "symmetry": "Bu (⊥ b)", "relative_intensity": 7, "raman_active": false, "kinetic_energy": "Ca 43%, Ge 31%, O 25%"}, {"frequency_cm-1": 146, "symmetry": "Ag", "relative_intensity": null, "raman_active": true, "kinetic_energy": "Ge 51%, O 38%"}, {"frequency_cm-1": 162, "symmetry": "Bg", "relative_intensity": null, "raman_active": true, "kinetic_energy": "Mg 64%, O 27%"}, {"frequency_cm-1": 166, "symmetry": "Bu (⊥ b)", "relative_intensity": 8, "raman_active": false, "kinetic_energy": "Mg 47%, Ca 24%"}, {"frequency_cm-1": 175, "symmetry": "Ag", "relative_intensity": null, "raman_active": true, "kinetic_energy": "Ge 47%, O 28%"}, {"frequency_cm-1": 184, "symmetry": "Au (∥ b)", "relative_intensity": 2, "raman_active": false, "kinetic_energy": "Ge 48%, O 30%, Ca 22%"}, {"frequency_cm-1": 191, "symmetry": "Bg", "relative_intensity": null, "raman_active": true, "kinetic_energy": "O 60%, Mg 20%, Ca 17%"}, {"frequency_cm-1": 195, "symmetry": "Bu (⊥ b)", "relative_intensity": 7, "raman_active": false, "kinetic_energy": "O 70%, Ge 22%"}, {"frequency_cm-1": 210, "symmetry": "Bg", "relative_intensity": null, "raman_active": true, "kinetic_energy": "Ge 56%, Ca 24%, O 17%"}, {"frequency_cm-1": 214, "symmetry": "Bu (⊥ b)", "relative_intensity": 25, "raman_active": false, "kinetic_energy": "O 41%, Mg 38%, Ca 15%"}, {"frequency_cm-1": 226, "symmetry": "Au (∥ b)", "relative_intensity": 25, "raman_active": false, "kinetic_energy": "Mg 69%, Ge 17%"}, {"frequency_cm-1": 228, "symmetry": "Ag", "relative_intensity": null, "raman_active": true, "kinetic_energy": "Mg 67%, O 22%"}, {"frequency_cm-1": 241, "symmetry": "Au (∥ b)", "relative_intensity": 0, "raman_active": false, "kinetic_energy": "O 83%, Ge 16%"}, {"frequency_cm-1": 252, "symmetry": "Ag", "relative_intensity": null, "raman_active": true, "kinetic_energy": "O 70%, Ge 16%"}, {"frequency_cm-1": 256, "symmetry": "Bg", "relative_intensity": null, "raman_active": true, "kinetic_energy": "O 52%, Ge 33%"}, {"frequency_cm-1": 258, "symmetry": "Bu (⊥ b)", "relative_intensity": 26, "raman_active": false, "kinetic_energy": "O 49%, Ge 32%, Ca 16%"}, {"frequency_cm-1": 271, "symmetry": "Bg", "relative_intensity": null, "raman_active": true, "kinetic_energy": "O 46%, Ge 24%, Ca 23%"}, {"frequency_cm-1": 274, "symmetry": "Au (∥ b)", "relative_intensity": 0, "raman_active": false, "kinetic_energy": "Ge 51%, O 41%"}, {"frequency_cm-1": 292, "symmetry": "Au (∥ b)", "relative_intensity": 0, "raman_active": false, "kinetic_energy": "Ca 39%, O 37%, Ge 16%"}, {"frequency_cm-1": 303, "symmetry": "Au (∥ b)", "relative_intensity": 0, "raman_active": false, "kinetic_energy": "O 65%, Ge 23%"}, {"frequency_cm-1": 303, "symmetry": "Bu (⊥ b)", "relative_intensity": 2, "raman_active": false, "kinetic_energy": "O 63%, Ca 16%"}, {"frequency_cm-1": 303, "symmetry": "Bg", "relative_intensity": null, "raman_active": true, "kinetic_energy": "O 59%, Ca 35%"}, {"frequency_cm-1": 308, "symmetry": "Ag", "relative_intensity": null, "raman_active": true, "kinetic_energy": "Ca 57%, O 22%, Ge 20%"}, {"frequency_cm-1": 339, "symmetry": "Ag", "relative_intensity": null, "raman_active": true, "kinetic_energy": "O 96%"}, {"frequency_cm-1": 345, "symmetry": "Bu (⊥ b)", "relative_intensity": 46, "raman_active": false, "kinetic_energy": "O 61%, Ca 23%"}, {"frequency_cm-1": 363, "symmetry": "Ag", "relative_intensity": null, "raman_active": true, "kinetic_energy": "O 81%, Ge 17%"}, {"frequency_cm-1": 363, "symmetry": "Au (∥ b)", "relative_intensity": 69, "raman_active": false, "kinetic_energy": "O 78%"}, {"frequency_cm-1": 372, "symmetry": "Bu (⊥ b)", "relative_intensity": 5, "raman_active": false, "kinetic_energy": "O 53%, Ca 23%, Ge 16%"}, {"frequency_cm-1": 375, "symmetry": "Bg", "relative_intensity": null, "raman_active": true, "kinetic_energy": "O 73%"}, {"frequency_cm-1": 388, "symmetry": "Bu (⊥ b)", "relative_intensity": 32, "raman_active": false, "kinetic_energy": "O 82%"}, {"frequency_cm-1": 394, "symmetry": "Bg", "relative_intensity": null, "raman_active": true, "kinetic_energy": "O 69%, Ca 23%"}, {"frequency_cm-1": 398, "symmetry": "Ag", "relative_intensity": null, "raman_active": true, "kinetic_energy": "O 89%"}, {"frequency_cm-1": 410, "symmetry": "Au (∥ b)", "relative_intensity": 6, "raman_active": false, "kinetic_energy": "O 71%, Ge 25%"}, {"frequency_cm-1": 435, "symmetry": "Bg", "relative_intensity": null, "raman_active": true, "kinetic_energy": "O 64%, Ge 25%"}, {"frequency_cm-1": 442, "symmetry": "Au (∥ b)", "relative_intensity": 13, "raman_active": false, "kinetic_energy": "O 96%"}, {"frequency_cm-1": 445, "symmetry": "Ag", "relative_intensity": null, "raman_active": true, "kinetic_energy": "O 85%"}, {"frequency_cm-1": 487, "symmetry": "Bu (⊥ b)", "relative_intensity": 41, "raman_active": false, "kinetic_energy": "Mg 55%, O 39%"}, {"frequency_cm-1": 489, "symmetry": "Bg", "relative_intensity": null, "raman_active": true, "kinetic_energy": "Mg 54%, O 43%"}, {"frequency_cm-1": 507, "symmetry": "Bu (⊥ b)", "relative_intensity": 36, "raman_active": false, "kinetic_energy": "O 77%, Ge 20%", "motion": "stretches Ge–O"}, {"frequency_cm-1": 531, "symmetry": "Ag", "relative_intensity": null, "raman_active": true, "kinetic_energy": "O 81%"}, {"frequency_cm-1": 554, "symmetry": "Bg", "relative_intensity": null, "raman_active": true, "kinetic_energy": "O 77%, Ge 19%", "motion": "stretches Ge–O"}, {"frequency_cm-1": 560, "symmetry": "Au (∥ b)", "relative_intensity": 5, "raman_active": false, "kinetic_energy": "O 85%", "motion": "stretches Ge–O"}, {"frequency_cm-1": 662, "symmetry": "Ag", "relative_intensity": null, "raman_active": true, "kinetic_energy": "O 93%", "motion": "stretches Ge–O"}, {"frequency_cm-1": 663, "symmetry": "Bu (⊥ b)", "relative_intensity": 52, "raman_active": false, "kinetic_energy": "O 93%", "motion": "stretches Ge–O"}, {"frequency_cm-1": 699, "symmetry": "Bg", "relative_intensity": null, "raman_active": true, "kinetic_energy": "O 85%", "motion": "stretches Ge–O"}, {"frequency_cm-1": 707, "symmetry": "Au (∥ b)", "relative_intensity": 41, "raman_active": false, "kinetic_energy": "O 90%", "motion": "stretches Ge–O"}, {"frequency_cm-1": 755, "symmetry": "Bu (⊥ b)", "relative_intensity": 100, "raman_active": false, "kinetic_energy": "O 84%, Ge 16%", "motion": "stretches Ge–O"}, {"frequency_cm-1": 765, "symmetry": "Bg", "relative_intensity": null, "raman_active": true, "kinetic_energy": "O 90%", "motion": "stretches Ge–O"}, {"frequency_cm-1": 791, "symmetry": "Au (∥ b)", "relative_intensity": 0, "raman_active": false, "kinetic_energy": "O 95%", "motion": "stretches Ge–O"}, {"frequency_cm-1": 799, "symmetry": "Ag", "relative_intensity": null, "raman_active": true, "kinetic_energy": "O 81%, Ge 18%", "motion": "stretches Ge–O"}, {"frequency_cm-1": 848, "symmetry": "Bg", "relative_intensity": null, "raman_active": true, "kinetic_energy": "O 89%", "motion": "stretches Ge–O"}, {"frequency_cm-1": 861, "symmetry": "Ag", "relative_intensity": null, "raman_active": true, "kinetic_energy": "O 91%", "motion": "stretches Ge–O"}, {"frequency_cm-1": 865, "symmetry": "Bu (⊥ b)", "relative_intensity": 26, "raman_active": false, "kinetic_energy": "O 88%", "motion": "stretches Ge–O"}, {"frequency_cm-1": 867, "symmetry": "Au (∥ b)", "relative_intensity": 31, "raman_active": false, "kinetic_energy": "O 85%, Ge 15%", "motion": "stretches Ge–O"}]}, "structure": {"cell": {"a": 9.822, "b": 9.624, "c": 5.257, "beta": 99.75}, "sites": [["Ca", "4e", 0, 0.0988, 0.25], ["Mg", "4e", 0, 0.7221, 0.25], ["Ge", "8f", 0.1973, 0.4098, 0.2764], ["O", "8f", 0.1113, 0.2781, 0.1023], ["O", "8f", 0.1238, 0.1036, 0.6614], ["O", "8f", 0.1467, 0.4329, 0.5918]], "relaxed_in": "r²SCAN", "starting_structure": "a calculated one from the Alexandria database"}, "ground_state": {"method": "r²SCAN", "program": "dft", "energy_above_hull_meV_per_atom": 70, "magnetic_order": "none"}, "notes_on_the_results": {"notes": ["The Born charges, as means over directions and each element's atoms, are 2.49 for Ca, 2.26 for Mg, 3.20 for Ge and −1.86 for O. A line's dipole needn't follow from the mean Born charges, since their principal values run from −2.77 to −1.20 for O.", "The remaining notes are on the crystal's structure and ground state.", "The crystal lies 70 meV per atom above another structure of this formula, one from OQMD in space group C2/c too but with its atoms arranged differently."]}, "run_times": {"this_property": ["r²SCAN DFPT Γ-point phonons, permittivity and Born charges with their ground state (20 atoms, 40 k-points, further k-points of its own for the field's response): 80 s on 16 vCPUs (Intel Xeon)."]}}